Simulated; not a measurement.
{"reaction": "Te(tBu)2 → Te(tBu) + tBu", "what": "Loss of tBu from bis(tert-butyl)tellurium as a radical, in the gas", "ligands": {"tBu": "tert-butyl"}, "about": "Each species is calculated as one uncharged molecule in vacuum, in its lowest form found, whatever its form in a real solid, liquid or vapour. Molecules are chosen to fill series, and some have never been made.", "series": ["Loss of tBu from M(tBu)2 as a radical, in the gas", "Loss of X from TeX2 as a radical, in the gas", "Loss of tBu from Te(tBu)Z as a radical, in the gas"], "method": {"program": "The DFT code, in Gaussian basis sets, with all electrons and scalar relativity (X2C).", "structures": "Shapes, conformers and spins were searched with the learned potential OrbMol-v2. The lowest few of each spin were then relaxed in PBE0-D3(BJ), which also gave the harmonic vibrations. That used x2c-TZVPPall on C and H, and the energies' basis on other atoms.", "energies": "Single points on those structures, each with a search for lower electronic states, in x2c-TZVPPall (quadruple zeta from K on) with added diffuse functions, and with no counterpoise correction. Open shells are unrestricted, and so is a singlet where that lowers it. Each species has the spin that is lowest in ωB97M-V, which is the main method. ωB97M(2) is a double hybrid.", "CCSD(T)": "On restricted Hartree–Fock orbitals, in x2c-TZVPPall, plus MP2's change on going to x2c-QZVPPall with added diffuse functions. Hf to Hg instead have cc-pwCVTZ-PP and cc-pwCVQZ-PP, with core potentials. The valence is correlated, with any shells just under it, and the rest is frozen. It isn't extrapolated to a complete basis.", "thermal_terms": "An ideal gas at 1 bar, of rigid rotors with PBE0-D3(BJ)'s unscaled harmonic vibrations. The entropy of modes under about 100 cm⁻¹ is damped by Grimme's formula. Only one conformer counts, so entropies and free energies of floppy molecules are rough. All the methods share these terms, and the spin–orbit shift.", "charges_and_bond_orders": "Intrinsic charges and spin populations come from the DFT code's own form of intrinsic atomic orbitals, and bond orders are Wiberg–Mayer indices in similar orbitals.", "spin_orbit_coupling": "Its shift is that of self-consistent two-component PBE0, in a triple-zeta basis with spin–orbit core potentials on heavy atoms. A light degenerate radical has its first-order lowering instead, and a free F, Cl or Br atom has its hydride's shift plus that lowering (an atom's from the DFT code's built-in PBE atom)."}, "check_against_measurements": "On 36 measured main-group bond enthalpies (nearly all to H, halogens or alkyls, and none of them to Ga or In), ωB97M-V is off by a mean of 10 kJ/mol (3.1%), and passes the marks that were set beforehand. Its changes between like molecules are 18% off, and 40 of the 40 clear ones have the right sign. The other methods' mean errors are PBE0-D3(BJ) 4.7% on 39, r²SCAN-D4 5.4% on 39, ωB97M(2) 3.3%, CCSD(T) 3.3% on 38. Cases that the two ωB97M functionals were probably fitted to don't count for those.", "check_of_the_search": "Of 139 random reactions that were searched again, with 2.5 times the effort and other random starts, 0 of 263 species and 2 of 32 saddles came out over 4 kJ/mol lower. The largest fall in a barrier was 41 kJ/mol (13%). The reaction enthalpies moved by a mean of 0.1 kJ/mol (0.04%). That leaves out 1 whose repeat hadn't ended.", "doubts": ["Some of these results are doubtful; see the notes after them."], "products_less_reactants": {"enthalpy_at_298_K_kJ_per_mol": {"ωB97M-V": 187.0, "PBE0-D3(BJ)": 179.8, "r²SCAN-D4": 164.0, "ωB97M(2)": 201.9, "CCSD(T)": 201.4}, "agreement": "The 5 values agree on its sign. They span 38 kJ/mol, or 20% of ωB97M-V's.", "its_parts_kJ_per_mol": {"ωB97M-V electronic energy": 222.1, "spin–orbit shift": -22.8, "PBE0-D3(BJ) zero-point energy": -15.2, "heating to 298 K": 3.0}, "PBE0-D3(BJ)_entropy_at_298_K_J_per_mol_K": 201, "ωB97M-V_Gibbs_energy_at_1_bar_kJ_per_mol": {"298 K": 127, "500 K": 85, "700 K": 44}, "D3(BJ)_dispersion's_part_of_PBE0's_value_kJ_per_mol": 22.8}, "the_broken_bond_in_PBE0-D3(BJ)": {"ligand": "tBu", "distances_Å": {"Te–C": 2.193}, "bond_order": 0.91, "relaxed_force_constant_N_per_m": 172, "ligand's_intrinsic_charge_e": -0.08, "ligand's_Bader_charge_e": -0.15, "electronic_energy_to_part_the_unrelaxed_fragments_kJ_per_mol": 247, "their_relaxation_afterwards_kJ_per_mol": {"the rest": -1, "the ligand": -31}}, "ceilings_on_the_rate": {"method": "A rough ceiling, as no path was searched: the equilibrium constant, times the rate at which the two products would rejoin if every collision of hard spheres 5 Å across did so, and at most kT/h. A barrier to rejoining, a change of spin or the need to line up makes the real rate lower, perhaps by powers of ten. It's the forward rate alone, in the high-pressure limit, so a small molecule at a reactor's pressure can be far slower, and a surface far faster. The rates aren't checked against measurements, and an error of 10 kJ/mol changes one 8-fold at 300 °C. The methods share their entropies, whose error can be tenfold too, and isn't in the spread.", "200 °C": {"log10_of_the_rate_per_s": {"ωB97M-V": -0.3, "PBE0-D3(BJ)": 0.5, "r²SCAN-D4": 2.3, "ωB97M(2)": -1.9, "CCSD(T)": -1.8}, "spread_across_methods_in_powers_of_ten": 4.2, "in_ωB97M-V": {"set_by": "the products' parting", "ΔH_kJ_per_mol": 185, "log10_of_the_prefactor_of_exp(−ΔH/RT)_per_s": 20.2}}, "300 °C": {"log10_of_the_rate_per_s": {"ωB97M-V": 3.3, "PBE0-D3(BJ)": 4.0, "r²SCAN-D4": 5.4, "ωB97M(2)": 2.0, "CCSD(T)": 2.0}, "spread_across_methods_in_powers_of_ten": 3.5, "in_ωB97M-V": {"set_by": "the products' parting", "ΔH_kJ_per_mol": 184, "log10_of_the_prefactor_of_exp(−ΔH/RT)_per_s": 20.1}}, "400 °C": {"log10_of_the_rate_per_s": {"ωB97M-V": 5.8, "PBE0-D3(BJ)": 6.4, "r²SCAN-D4": 7.6, "ωB97M(2)": 4.7, "CCSD(T)": 4.7}, "spread_across_methods_in_powers_of_ten": 2.9, "in_ωB97M-V": {"set_by": "the products' parting", "ΔH_kJ_per_mol": 183, "log10_of_the_prefactor_of_exp(−ΔH/RT)_per_s": 20.0}}}, "species": [{"species": "Te(tBu)2", "name": "bis(tert-butyl)tellurium", "formula": "C8H18Te", "spin": "singlet", "starts_relaxed": {"by the learned potential": 32, "by DFT, until clearly higher": 1}, "in_PBE0-D3(BJ)": {"bonds_to_the_centre": [{"ligand": "tBu", "count": 2, "distances_Å": {"Te–C": 2.193}, "bond_order": 0.91, "relaxed_force_constant_N_per_m": 172, "ligand's_intrinsic_charge_e": -0.08}], "angles_degrees": {"C–Te–C": [105]}, "centre's_charge_e": {"intrinsic": 0.17, "Bader": 0.31}, "dipole_moment_D": 1.53, "highest_filled_level_eV": -5.56, "orbital_gap_eV": 5.3, "zero_point_energy_kJ_per_mol": 637.7, "entropy_at_298_K_J_per_mol_K": 459, "strongest_harmonic_infrared_bands_[cm⁻¹,km/mol]": [[1171, 118], [1393, 53], [3023, 251], [3099, 71], [3108, 39]], "atoms_Å": "Te 0.000 0.000 0.000; C -2.424 0.048 1.897; C -1.501 1.042 1.213; C -2.281 1.851 0.188; C -0.855 1.969 2.226; H -1.896 -0.575 2.618; H -2.905 -0.611 1.173; H -3.208 0.592 2.438; H -2.724 1.214 -0.581; H -1.651 2.595 -0.303; H -3.100 2.378 0.691; H -0.170 2.671 1.749; H -0.308 1.421 2.993; H -1.636 2.548 2.734; C 0.814 -1.447 2.610; C 1.478 -0.756 1.434; C 2.391 0.364 1.905; C 2.274 -1.764 0.617; H 0.136 -2.236 2.283; H 1.586 -1.902 3.243; H 0.255 -0.749 3.234; H 3.165 -0.051 2.562; H 2.885 0.853 1.065; H 1.852 1.125 2.468; H 1.651 -2.596 0.286; H 2.730 -1.303 -0.262; H 3.084 -2.169 1.234"}}, {"species": "Te(tBu)", "name": "(tert-butyl)tellurium", "formula": "C4H9Te", "spin": "doublet", "⟨S²⟩_in_ωB97M-V": 0.754, "starts_relaxed": {"by the learned potential": 16, "by DFT, until clearly higher": 1}, "in_PBE0-D3(BJ)": {"bonds_to_the_centre": [{"ligand": "tBu", "count": 1, "distances_Å": {"Te–C": 2.187}, "bond_order": 0.93, "relaxed_force_constant_N_per_m": 170, "ligand's_intrinsic_charge_e": -0.06}], "centre's_charge_e": {"intrinsic": 0.06, "Bader": 0.12}, "centre's_intrinsic_spin_population": 1.01, "dipole_moment_D": 1.72, "highest_filled_level_eV": -5.8, "orbital_gap_eV": 2.18, "zero_point_energy_kJ_per_mol": 316.5, "entropy_at_298_K_J_per_mol_K": 348, "strongest_harmonic_infrared_bands_[cm⁻¹,km/mol]": [[1176, 70], [1392, 29], [3023, 112], [3102, 44], [3136, 28]], "atoms_Å": "Te 0.000 0.000 0.000; C -0.046 -0.408 2.958; C -0.886 0.377 1.963; C -2.323 -0.117 1.966; C -0.825 1.865 2.264; H 0.994 -0.077 2.964; H -0.068 -1.480 2.753; H -0.450 -0.253 3.965; H -2.380 -1.185 1.753; H -2.933 0.410 1.231; H -2.764 0.061 2.954; H -1.394 2.448 1.538; H 0.201 2.232 2.264; H -1.258 2.053 3.254"}}, {"species": "tBu", "name": "tert-butyl radical", "formula": "C4H9", "smiles": "C[C](C)C", "spin": "doublet", "⟨S²⟩_in_ωB97M-V": 0.754}], "notes_on_the_results": {"doubts": ["Te(tBu) has a degenerate ground state, whose spin–orbit lowering (about 22 kJ/mol to first order) is treated only roughly, and may be missed in part or wholly. Every method shares that error."]}, "run_times": ["search over shapes, conformers and spins, with the learned potential OrbMol-v2, 3 runs (13 to 27 atoms): 9 to 121 s each on 4 vCPUs (AMD EPYC).", "PBE0-D3(BJ) relaxations and vibrations, in the DFT code (27 atoms): 201 s on 16 vCPUs (AMD EPYC).", "single points in four functionals, with PBE0's charges and bond orders, in the DFT code (27 atoms): 140 s on 16 vCPUs (AMD EPYC).", "PBE0-D3(BJ) relaxations and vibrations, in the DFT code, 2 runs (13 to 14 atoms): 42 to 479 s each on 4 vCPUs (AMD EPYC).", "single points in four functionals, with PBE0's charges and bond orders, in the DFT code, 2 runs (13 to 14 atoms): 39 to 293 s each on 4 vCPUs (AMD EPYC).", "PBE0 single points without and with spin–orbit coupling, in the DFT code (27 atoms): 26 s on 8 vCPUs (AMD EPYC).", "CCSD(T) in a triple-zeta basis, and MP2 in a quadruple-zeta one, in the DFT code (27 atoms): 28 s on one H200.", "PBE0 single points without and with spin–orbit coupling, in the DFT code, 2 runs (13 to 14 atoms): 26 to 80 s each on 4 vCPUs (AMD EPYC).", "CCSD(T) in a triple-zeta basis, and MP2 in a quadruple-zeta one, in the DFT code (14 atoms): 689 s on 16 vCPUs (AMD EPYC).", "CCSD(T) in a triple-zeta basis, and MP2 in a quadruple-zeta one, in the DFT code (13 atoms): 83 s on 8 vCPUs (AMD EPYC).", "PBE0-D3(BJ) single points of the two unrelaxed fragments, in the DFT code (14 atoms): 16 s on 8 vCPUs (AMD EPYC)."]}